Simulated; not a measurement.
{"title": "B₂H₆(g) → BH₃* + BH₃(g), at two neighbouring rebonded atoms at a step's foot (bare Si and bare Si) on otherwise H-covered Si(001)-2×1 with rebonded SB steps", "sort": "dissociative adsorption", "process": "epitaxy on Si from the vapour, or its doping, pretreatment or contamination", "equation": "B₂H₆(g) → BH₃* + BH₃(g)", "surface": "H-covered Si(001)-2×1 with rebonded SB steps: a strip of the top layer, three dimers long, that repeats every eight surface spacings. The steps cross its dimer rows, and the lower terrace's first atoms are bonded to their edges. Each dangling bond bears H, except at the reacting site. The site is two neighbouring rebonded atoms at a step's foot (Si and Si), which are bare. What it costs to uncover a site isn't counted. In the equation, * marks a group on the surface.", "molecules": ["diborane"], "series": [{"series": "dissociative adsorption, as the face changes (reaction: B₂H₆(g) → BH₃* + BH₃(g); crystal: Si; cover of the other sites: H)", "what_changes": "the face", "here": "(001)-2×1 with rebonded SB steps, at two neighbouring rebonded atoms at a step's foot (bare Si and bare Si)"}, {"series": "dissociative adsorption, as the reaction changes (crystal: Si; face: (001)-2×1 with rebonded SB steps; cover of the other sites: H; at two neighbouring rebonded atoms at a step's foot (bare Si and bare Si))", "what_changes": "the reaction", "here": "B₂H₆(g) → BH₃* + BH₃(g)"}, {"series": "dissociative adsorption, as the site's atoms change (reaction: B₂H₆(g) → BH₃* + BH₃(g); crystal: Si; face: (001)-2×1 with rebonded SB steps; cover of the other sites: H; site: two neighbouring rebonded atoms at a step's foot)", "what_changes": "the site's atoms", "here": "at two neighbouring rebonded atoms at a step's foot (bare Si and bare Si)"}], "method": {"slab": "The slab has 7 atomic layers, and was built at the bulk's r²SCAN+rVV10 lattice constants. Its lowest two layers are held, as is the underside's ending of H. The top's reconstruction and cover were chosen, and weren't tested against others. For this record DFT relaxed all but the 128 held atoms of the slab's 294 (Si₂₀₄H₉₀), in a periodic cell of 15.37 by 30.75 Å at 90° (4.73 nm²) that is 25 Å high.", "dft": "Plane-wave PAW DFT in our DFT code, with a cutoff of 510 eV (around which the plane waves fade out), the single k-point (0.25, 0.25), Gaussian smearing of 0.02 eV and a dipole correction. Each gas is one molecule in a box, at the same cutoff. Structures were converged on r²SCAN+rVV10's own forces, to 0.03 eV/Å unless a doubt says otherwise, by our optimiser, in which a learned potential only chooses the next point. Each energy is then a single point with a search for lower electronic states, magnetic ones included. The values in HSE06-D3(BJ), rev-vdW-DF2, RPBE and ωB97M-V are such single points on r²SCAN+rVV10's structures, and not those methods' own minima or saddles. RPBE has no dispersion term, so can put a state that dispersion binds, as it does a large adsorbed molecule, far too high.", "search": "Paths were searched with the potential PET-MAD (PET-MAD-S 1.6, learned from r²SCAN without spin), with D3(BJ) added. From 2 choices of reacting atoms it relaxed 336 poses with the bonds half made, tried to climb from 55 of them to saddles, and drove the bonds from 30 other starts, and found 17 paths, repeats included. 3 of the lowest paths were then tried in DFT. A path, or another reaction altogether, may exist.", "zero_point_terms": "They are harmonic, from the vibrations of 12 atoms at and around the reacting bonds, with all the others held. Each is for r²SCAN+rVV10's own states, and needn't suit a method whose value is between others. "}, "known_errors": ["This sort of step missed our check against measurements. Against 3 measured activation energies of hydrides' and HCl's sticking on Si(001) and Ge(001), with zero-point terms added and the lowest of our mechanisms for each, r²SCAN+rVV10 was off by 0.33 eV on average (98% of their mean size), and too low in each. On the same structures the error was 0.26 eV (77%) in HSE06-D3(BJ), 0.21 eV (62%) in rev-vdW-DF2, 0.19 eV (57%) in RPBE. An apparent activation energy of sticking is only a rough measure of the saddle's energy from the gas.", "In 94 random steps of this kind, a second search with two to four times the tries found a path more than 0.1 eV lower, or one with no barrier, in 6, where barriers averaged 1.0 eV. Six slower ones hadn't ended, and neither search can find a mechanism that wasn't among its routes.", "On our structures, mostly of non-metals, VASP's single points repeated 133 of r²SCAN+rVV10's barriers to 0.008 eV on average (1% of their mean size), and 159 reaction energies to 0.012 eV (1%). A finer k-mesh moved such values by under 0.01 eV on average (under 1%), and by 0.17 eV at most.", "Energies are electronic ones, extrapolated to no smearing, with no zero-point, thermal or entropy terms and no spin–orbit coupling. They hold for this slab and coverage, and the slab's size wasn't varied for this case."], "doubts": ["Some of these results are doubtful; see the notes after them."], "reacting_bonds": {"where_the_product's_search_began": "one BH₃ stays on a surface Si atom", "bonds_to_form": ["B295–Si23"], "bonds_to_break": ["B295–B296", "B295–H297", "B296–H298"]}, "outcome": "No path for this step was found, so the barrier is unknown. One search ended thus: “It reacted in another way first.” The product is the lowest that a separate search with the potential found, relaxed by DFT.", "values": [{"quantity": "barrier", "definition": "No path was found.", "eV": null}, {"quantity": "adsorption energy", "definition": "The energy of the adsorbed complex less that of the reactants apart. It's negative where the gas binds, before it reacts. Only places near the reacting sites were searched.", "eV": {"r²SCAN+rVV10": -0.22, "HSE06-D3(BJ)": -0.29, "rev-vdW-DF2": -0.26, "RPBE": 0.1}, "agreement": "The slab's 3 methods with dispersion agree on the sign, and span 0.07 eV, or 32% of r²SCAN+rVV10's value. RPBE, without dispersion, has the opposite sign to r²SCAN+rVV10.", "zero_point_term_to_add_eV": {"r²SCAN+rVV10": 0.01}}, {"quantity": "reaction energy, with further reactions", "definition": "The energy of the products apart less that of the reactants apart. It's negative where the step releases energy. It isn't that of the equation as written, since other bonds have changed too (in the surface after the step, Si24–H299 and Si55–B295 formed, and B295–H299 parted).", "eV": {"r²SCAN+rVV10": -0.27, "HSE06-D3(BJ)": -0.27, "rev-vdW-DF2": -0.37, "RPBE": -0.07, "ωB97M-V": -0.73}, "agreement": "The slab's 4 methods with dispersion agree on the sign, and span 0.46 eV, or 170% of r²SCAN+rVV10's value. RPBE, without dispersion, has the same sign as r²SCAN+rVV10.", "zero_point_term_to_add_eV": {"r²SCAN+rVV10": -0.21}}], "states": {"about": "All of these are r²SCAN+rVV10's, unless a key names another method. An atom's number is its place in the cell, and a bonded neighbour is any atom within about 1.3 times the sum of the covalent radii, which at a saddle can be a mere contact. Energies count from the surface before the step, with any arriving gas far away. Stiff vibrations are the harmonic ones above 1300 cm⁻¹, of the atoms around the reacting bonds alone. Bader's charges are left out where their basins were doubtful, and on a slab with covalent bonds between like atoms, where their signs can mislead. Löwdin's are on another scale, and are too positive by the electrons that their orbitals miss, as their mean shows. Atoms' moments are Hirshfeld's. A slab's gap and edges are those of the whole thin slab at its k-points, surface states and underside included, so they aren't the material's own. Those points omit Γ, so they can overstate even the slab's gap, and serve only to compare states. Where a molecule has no bound empty level, its LUMO is a state of its box. The dipole is the whole cell's, and is positive where its positive end is on top.", "in_order": [{"state": "the surface before the step", "is": "a minimum", "bonded_neighbours_Å": {"Si23": "Si55 2.37, Si54 2.38, Si27 2.50"}, "loewdin_charges_e": {"Si23": 0.04, "mean of all atoms": 0.04}, "moments_muB": {"cell": 0.0, "Si24": -0.59, "Si23": 0.59}, "gap_eV": {"r²SCAN+rVV10": 1.2, "HSE06-D3(BJ)": 1.56}, "band_edges_from_the_vacuum_eV": {"r²SCAN+rVV10": {"highest_filled": -5.09, "lowest_empty": -3.89}, "HSE06-D3(BJ)": {"highest_filled": -5.27, "lowest_empty": -3.71}}, "dipole_e_Å": 0.45}, {"state": "the arriving gas", "is": "a molecule of B₂H₆", "lengths_Å": {"B295–B296": 1.75, "B295–H297": 1.31, "B296–H298": 1.31}, "stiff_vibrations_per_cm": [1711, 1884, 2027, 2189, 2600, 2614, 2691, 2706], "bonded_neighbours_Å": {"B295": "H299 1.19, H300 1.19, H298 1.31, H297 1.31, B296 1.75", "B296": "H302 1.19, H301 1.19, H297 1.31, H298 1.31, B295 1.75", "H297": "B296 1.31, B295 1.31", "H298": "B295 1.31, B296 1.31"}, "loewdin_charges_e": {"B295": -0.15, "B296": -0.15, "H297": 0.21, "H298": 0.21, "mean of all atoms": 0.05}, "homo_lumo_gap_eV": {"r²SCAN+rVV10": 6.54, "HSE06-D3(BJ)": 7.48}}, {"state": "the adsorbed complex", "is": "a minimum off the path, the lowest that was found with the gas whole, which may lie at another site", "energy_eV": -0.22, "lengths_Å": {"B295–B296": 1.76, "B295–H297": 1.32, "B296–H298": 1.32, "B295–Si24": 3.38, "H300–Si24": 3.18}, "stiff_vibrations_per_cm": [1679, 1853, 2019, 2171, 2574, 2602, 2662, 2696], "bonded_neighbours_Å": {"Si24": "Si55 2.37, Si56 2.38, Si28 2.50", "B295": "H300 1.19, H299 1.19, H298 1.31, H297 1.32, B296 1.76", "B296": "H302 1.19, H301 1.19, H297 1.31, H298 1.32, B295 1.76", "H297": "B296 1.31, B295 1.32", "H298": "B295 1.31, B296 1.32", "H300": "B295 1.19"}, "loewdin_charges_e": {"Si24": 0.04, "B295": -0.19, "B296": -0.16, "H297": 0.22, "H298": 0.21, "H300": 0.07, "mean of all atoms": 0.04}, "moments_muB": {"cell": 0.0, "Si23": 0.57, "Si24": -0.53}, "gap_eV": {"r²SCAN+rVV10": 1.19, "HSE06-D3(BJ)": 1.54}, "dipole_e_Å": 0.45}, {"state": "the surface after the step", "is": "a minimum", "lengths_Å": {"B295–Si23": 1.92}, "stiff_vibrations_per_cm": [2150, 2526, 2659], "bonded_neighbours_Å": {"Si23": "B295 1.92, Si54 2.38, Si27 2.47, Si55 2.56", "B295": "H298 1.19, H300 1.20, Si23 1.92, Si55 2.37", "H298": "B295 1.19"}, "loewdin_charges_e": {"Si23": 0.3, "B295": -0.46, "H298": 0.07, "mean of all atoms": 0.04}, "gap_eV": {"r²SCAN+rVV10": 1.42, "HSE06-D3(BJ)": 1.85}, "band_edges_from_the_vacuum_eV": {"r²SCAN+rVV10": {"highest_filled": -5.33, "lowest_empty": -3.91}, "HSE06-D3(BJ)": {"highest_filled": -5.56, "lowest_empty": -3.71}}, "dipole_e_Å": 0.38, "other_bonds_since_the_reactants": "Si24–H299 and Si55–B295 formed, and B295–H299 parted"}, {"state": "the leaving gas", "is": "a molecule of BH₃", "stiff_vibrations_per_cm": [2565, 2692, 2693], "bonded_neighbours_Å": {"B296": "H302 1.19, H301 1.19, H297 1.19", "H297": "B296 1.19"}, "loewdin_charges_e": {"B296": 0.02, "H297": 0.06, "mean of all atoms": 0.05}, "homo_lumo_gap_eV": {"r²SCAN+rVV10": 6.27, "HSE06-D3(BJ)": 7.17}}]}, "structures": {"about": "Positions in Å of the reacting groups and the atoms that hold them, with the vacuum along +z. The slab is periodic in its plane, so two bonded atoms may be printed a cell apart. The minima and saddles are r²SCAN+rVV10's.", "the surface before the step": "Si23 7.70 10.65 13.69; Si24 11.52 10.65 13.70; Si27 7.75 13.15 13.56; Si54 5.76 9.87 12.55; Si55 9.61 9.83 12.54", "the surface after the step": "Si23 7.58 10.71 13.79; Si24 11.57 10.64 13.73; Si27 7.73 13.17 13.58; Si54 5.75 9.90 12.50; Si55 9.64 9.77 12.60; B295 8.62 9.40 14.71; H298 9.47 9.63 15.52; H299 11.68 10.18 15.14; H300 8.26 8.26 14.51"}, "notes_on_the_results": {"doubts": ["By the surface after the step, Si24–H299 and Si55–B295 formed, and B295–H299 parted too. The equation doesn't show that, and the energies include it.", "One of the potential's lowest adsorbed complexes reacted as DFT relaxed it, by this step or another, so there may be a way with no barrier, or a deeper well before the saddle."]}, "run_times": ["relaxations with the learned potential PET-MAD and D3(BJ) (294 atoms): 71 s on 8 vCPUs (AMD EPYC).", "r²SCAN+rVV10 relaxation in our DFT code, with the learned potential PET-MAD choosing the steps, 9 runs (294 to 302 atoms): 147 to 3,552 s each on 16 vCPUs (AMD EPYC, Intel Xeon).", "a run of our DFT code that needed more memory, 18 runs (294 to 302 atoms): 155 to 6,560 s each on 16 vCPUs (AMD EPYC, Intel Xeon).", "r²SCAN+rVV10 single point in our DFT code, with a search for lower electronic states, 10 runs (294 to 302 atoms): 234 to 1,382 s each on 32 vCPUs (AMD EPYC, Intel Xeon).", "search for the step's paths with the learned potential PET-MAD and D3(BJ), 2 runs (302 atoms): 14,801 to 27,368 s each on 16 vCPUs (AMD EPYC).", "r²SCAN+rVV10 relaxation of a molecule in our DFT code, with the learned potential PET-MAD choosing the steps, 2 runs (4 to 8 atoms): 18 to 35 s each on 8 vCPUs (AMD EPYC).", "r²SCAN+rVV10 single point of a molecule in our DFT code, with a search for lower electronic states, 2 runs (4 to 8 atoms): 19 to 26 s each on 8 vCPUs (AMD EPYC).", "r²SCAN+rVV10 search for saddles and their ends in our DFT code, with the learned potential PET-MAD choosing the steps, 2 runs (302 atoms): 28,662 to 30,338 s each on 32 vCPUs (AMD EPYC).", "r²SCAN+rVV10 relaxation in our DFT code, with the learned potential PET-MAD choosing the steps, 2 runs (302 atoms): 787 to 1,239 s each on 32 vCPUs (AMD EPYC).", "search for the lowest product with the learned potential PET-MAD and D3(BJ) (302 atoms): 522 s on 16 vCPUs (AMD EPYC).", "r²SCAN+rVV10 single point in our DFT code, with a search for lower electronic states (298 atoms): 667 s on 16 vCPUs (AMD EPYC).", "rev-vdW-DF2 single point of a molecule in our DFT code, with a search for lower electronic states, 2 runs (4 to 8 atoms): 9 to 17 s each on 8 vCPUs (AMD EPYC).", "RPBE single point of a molecule in our DFT code, with a search for lower electronic states, 2 runs (4 to 8 atoms): 6 to 10 s each on 8 vCPUs (AMD EPYC).", "HSE06-D3(BJ) single point of a molecule in our DFT code, with a search for lower electronic states, 2 runs (4 to 8 atoms): 13 to 16 s each on 8 vCPUs (AMD EPYC).", "ωB97M-V single point of a molecule in our DFT code, with a search for lower electronic states, 2 runs (4 to 8 atoms): 35 to 44 s each on 8 vCPUs (AMD EPYC).", "rev-vdW-DF2 single point in our DFT code, with a search for lower electronic states, 4 runs (294 to 302 atoms): 193 to 278 s each on 32 vCPUs (AMD EPYC).", "RPBE single point in our DFT code, with a search for lower electronic states, 4 runs (294 to 302 atoms): 296 to 954 s each on 16 vCPUs (AMD EPYC, Intel Xeon).", "HSE06-D3(BJ) single point in our DFT code, with a search for lower electronic states, 3 runs (294 to 302 atoms): 46 to 47 s each on one H200.", "ωB97M-V single point in our DFT code, with a search for lower electronic states, 2 runs (294 to 298 atoms): 227 to 289 s each on one H200.", "r²SCAN+rVV10 force constants by finite differences in our DFT code, 4 runs (294 to 302 atoms): 2,337 to 18,813 s each on 16 vCPUs (AMD EPYC, Intel Xeon).", "r²SCAN+rVV10 force constants by finite differences in our DFT code, 2 runs (4 to 8 atoms): 64 to 83 s each on 8 vCPUs (AMD EPYC).", "HSE06-D3(BJ) single point in our DFT code, with a search for lower electronic states (302 atoms): 52 s on one H100."]}